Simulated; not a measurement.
{"formula": "NiTiO3", "space_group": "R-3", "property": "the electronic and static permittivities, Born charges and optical vibrations at Γ", "method": {"name": "the dielectric response, starting from the crystal as relaxed in r²SCAN+D3", "program": "our DFT code", "run_in": "r²SCAN+D3, with HSE06's ε∞", "as_run": ["Our DFT code calculated the vibrations at Γ and the Born charges in r²SCAN+D3, from the forces and the Berry phases with atoms moved, for the relaxed crystal, in its magnetic order. Perturbation theory here doesn't take that functional with spin, so the electronic permittivity is HSE06's, on the same structure. In our tests HSE06's electronic permittivity was 5% below the measured one in MnO, and 7 to 25% below PBEsol+U's in four oxides."], "by_quantity": ["birefringence: HSE06, on the structure from r²SCAN+D3, of the electrons alone, at long wavelengths; in size", "electronic permittivity: HSE06, on the structure from r²SCAN+D3", "refractive index: HSE06, on the structure from r²SCAN+D3, of the electrons alone, at long wavelengths"], "in_general": "Perturbation theory gives the electronic permittivity and, except in most magnets, the Born charges. Where it can't take the ground state's functional, another stands in. Harmonic vibrations give the ions' part. Against measurements, r²SCAN's electronic permittivity was typically 5% off (HSE06's 2%), at worst 31% high or 66% low, and the top frequency 3%. Across 120 crystals, r²SCAN's static permittivity was typically 4% off below 20, and 21% above. Our DFT code gives the electrons' response and force constants. A repeat uses VASP. Our own scripts take slopes where runs give only forces or Berry phases, impose symmetry and sum rules, find the modes, and apply Gonze and Lee's formulas."}, "notes": ["Our DFT code calculated the vibrations at Γ and the Born charges in r²SCAN+D3, from the forces and the Berry phases with atoms moved, for the relaxed crystal, in its magnetic order. Perturbation theory here doesn't take that functional with spin, so the electronic permittivity is HSE06's, on the same structure. In our tests HSE06's electronic permittivity was 5% below the measured one in MnO, and 7 to 25% below PBEsol+U's in four oxides."], "structure": {"cell": {"a": 5.013, "c": 13.674}, "sites": [["Ni", "6c", 0, 0, 0.1504], ["Ti", "6c", 0, 0, 0.3565], ["O", "18f", 0.0137, 0.6994, 0.2527]], "relaxed_in": "r²SCAN+D3", "starting_structure": "a measured one from the Crystallography Open Database"}, "values": {"electronic_permittivity": "5.18 (in HSE06, on the structure from r²SCAN+D3)", "static_permittivity": 18.7, "refractive_index": "2.275 (in HSE06, on the structure from r²SCAN+D3)", "birefringence": "0.153 (in HSE06, on the structure from r²SCAN+D3)", "lowest_optical_vibration_at_Γ_in_cm⁻¹": "198 (in r²SCAN+D3)", "highest_vibration_at_Γ_without_the_longitudinal_shift_in_cm⁻¹": "701 (in r²SCAN+D3)", "highest_vibration_at_Γ_with_the_longitudinal_shift_in_cm⁻¹": 805}, "notes_on_the_results": {"notes": ["Electronic permittivity ε∞, with the ions held: 5.41 in the plane of a and b and 4.72 along c, with a mean of 5.18. Well below the gap and above the vibrations, the mean gives a refractive index of 2.275, and the birefringence is 0.153, with the lower index for a field along c.", "Born charges in e, as means over directions: Ni +2.21, Ti +5.28 (principal values +4.05, +5.89 and +5.89), O −2.50 (principal values −3.77, −2.39 and −1.33).", "Static permittivity, with the ions free and the cell held: 21.2 in the plane of a and b and 13.6 along c, with a mean of 18.7. Of the 13.5 that the ions add to the mean, 6.23 comes from the vibration at 314 cm⁻¹ (kinetic energy 79% O and 15% Ni), 2.05 from that at 552 cm⁻¹ (87% O and 13% Ti) and 1.62 from that at 286 cm⁻¹ (53% Ni and 43% O). The lowest vibration that adds 0.1 or more is at 240 cm⁻¹ (47% Ti and 44% Ni), and adds 0.80. The polar vibrations' mean frequency, weighted by what each adds and taken over inverse squares, is 339 cm⁻¹.", "Optical vibrations at Γ, without the longitudinal shift, run from 198 to 701 cm⁻¹, and number 27. The lowest one's kinetic energy is 81% Ni and 17% Ti, and the highest one's 99% O. With the field that a long polar wave brings, the highest frequency in any direction is 805 cm⁻¹, and that vibration's kinetic energy is 69% O and 29% Ti.", "For comparison, the crystal was relaxed again and calculated wholly in PBEsol, with a U of 6.2 eV on Ni, without dispersion forces. Its volume there is 1.3% larger. That gives a mean electronic permittivity of 5.96 and a static one of 20.1, with the lowest vibration at 191 cm⁻¹."]}, "run_times": {"this_calculation": ["Our DFT code, r²SCAN+D3 finite-difference Γ-point phonons with their ground state (20 atoms, 81 k-points, spin-polarised): 30 min on 16 vCPUs (Intel Xeon).", "Our DFT code, r²SCAN+D3 single point with Berry-phase polarisation, 11 runs (20 atoms, 6×6×6 k-mesh, spin-polarised): 36 s to 3.8 min each on 16 vCPUs, summing to 26 min.", "Our DFT code, HSE06 single point (20 atoms, 25 k-points, spin-polarised): 49 s on 16 vCPUs (AMD EPYC).", "Our DFT code, HSE06 DFPT permittivity and Born charges with their ground state (20 atoms, 25 k-points, spin-polarised): 10 min on 16 vCPUs (AMD EPYC).", "Our DFT code, PBEsol+U single point (20 atoms, 49 k-points, spin-polarised): 33 s on 4 vCPUs (Intel Xeon).", "Our DFT code, PBEsol+U single point (20 atoms, 242 k-points, spin-polarised): 10 s on 16 vCPUs (Intel Xeon).", "Our DFT code, PBEsol+U relaxation (20 atoms, 49 k-points, spin-polarised, 6 steps): 36 s on 16 vCPUs (Intel Xeon).", "Our DFT code, PBEsol+U single point with band energies, 3 runs (20 atoms, 242 k-points, spin-polarised): from 16 s (bands at 30 k-points) to 52 s (bands at 31 k-points) on 16 vCPUs (Intel Xeon), summing to 1.8 min.", "Our DFT code, PBEsol+U DFPT Γ-point phonons, permittivity and Born charges with their ground state (20 atoms, 49 k-points, 128-point k-mesh for the field's response in a reduced basis, spin-polarised): 11 min on 16 vCPUs (Intel Xeon).", "Together these used 21 vCPU-hours."]}}